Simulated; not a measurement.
{"formula": "CsAg2AuS2", "space_group": "C2/m", "property": "band gap", "method": {"name": "HSE06, without phonons or spin–orbit coupling, but for the values that name the coupling", "program": "dft", "known_error": "In our tests on 80 compounds of Cu or Ag, HSE06 missed the measured gap by 0.35 eV on average, and was usually too narrow."}, "notes": ["The change that spin–orbit coupling makes to the gap is from HSE06 made self-consistent with it.", "Coordinates of k are in the reciprocal axes of the conventional cell."], "values": {"band_gap_eV": 2.56, "gap_type": "indirect", "valence_top_at": "zone-boundary point k = (0, 0, 0.5)", "conduction_bottom_at": "zone-boundary point k = (0.5, 0.5, 0)", "least_direct_gap_eV": 2.99, "least_direct_gap_at": "zone-boundary point k = (0, 0, 0.5)", "band_gap_with_spin_orbit_eV": 2.49, "least_direct_gap_with_spin_orbit_eV": 2.87}, "structure": {"cell": {"a": 10.511, "b": 5.871, "c": 5.5, "beta": 92.16}, "sites": [["Cs", "2a", 0, 0, 0], ["Ag", "4f", 0.25, 0.25, 0.5], ["Au", "2d", 0, 0.5, 0.5], ["S", "4i", 0.3353, 0, 0.2043]], "relaxed_in": "r²SCAN+rVV10", "starting_structure": "a calculated one from the Open Quantum Materials Database"}, "ground_state": {"method": "r²SCAN+rVV10", "program": "dft", "energy_above_hull_meV_per_atom": 5, "band_gap_eV": 1.95, "band_gap_with_spin_orbit_eV": 1.88, "magnetic_order": "none"}, "run_times": {"this_property": ["HSE06 single point with band energies, 2 runs (6 atoms): 7 s (24 k-points, bands at 2 k-points) and 11 s (50 k-points, bands at 3 k-points) on 16 vCPUs (AMD EPYC).", "HSE06+SOC single point with band energies (6 atoms, 24 k-points, bands at 2 k-points): 34 s on 16 vCPUs (AMD EPYC).", "Together these used 14 vCPU-minutes."]}}